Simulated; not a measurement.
{"formula": "BaGaF5", "space_group": "P2_12_12_1", "property": "point defect", "of": {"defect": "interstitial F"}, "method": {"name": "r²SCAN supercell at one k-point, searched from several starting structures in PBEsol, relaxed in VASP, given its energies by single points in our DFT code, corrected for its size, and set against HSE06's band edges", "program": "VASP 6.6.1 for the supercells' structures, with our DFT code for their energies, our DFT code for the band edges and the permittivity, and pydefect 0.10.1 for the correction", "known_error": "This sort of defect wasn't checked systematically, but donors' levels deeper than 0.1 eV were 0.4 eV from measured ones on average, and anion vacancies' 0.6 eV; formation energies were 0.5 eV off for Schottky and Frenkel pairs, nearly all in halides, and a like calculation of neutral oxygen vacancies was 0.8 eV off. All those tests but the oxygen vacancies' had VASP's energies for the supercells, and not our DFT code's. The cells weren't relaxed again in our DFT code, which would usually change the energies only slightly. A capture's relaxation and emission peak are more sensitive to that."}, "notes": ["Charges from +1 to −1 were calculated, in a supercell of 112 atoms whose images lie 11.4 Å apart. There, at one mean-value k-point, away from Γ, VASP relaxed nine defect structures with PBEsol, and then, with r²SCAN, the best at each charge that the defect held. A relaxation stops, often at its first step in the second functional, once it is predicted to gain under 4 meV more in the first or 8 meV in the second, and that gain is counted. One that runs out of steps may have up to 50 meV left. The size correction (after Kumagai and Oba) uses a static permittivity of 8.8 to 9.1 by axis.", "The remaining notes are on the crystal's structure and ground state.", "The gap of a halide in r²SCAN is typically 25 to 35% too narrow, by our tests."], "caution": "Some of these results are doubtful; see the notes after them.", "structure": {"cell": {"a": 4.93, "b": 5.679, "c": 13.933}, "sites": [["Ba", "4a", 0.2243, 0.1561, 0.1586], ["Ga", "4a", 0.1802, 0.1428, 0.4152], ["F", "4a", 0.0158, 0.8619, 0.002], ["F", "4a", 0.0356, 0.8945, 0.4846], ["F", "4a", 0.1189, 0.648, 0.1701], ["F", "4a", 0.1612, 0.0731, 0.8295], ["F", "4a", 0.1905, 0.6018, 0.8447]], "relaxed_in": "r²SCAN", "starting_structure": "a measured one from the Crystallography Open Database"}, "values": {"host_band_gap_eV": 8.54, "stable_charges": [1, 0, -1], "transition_levels": [{"charges": "+1/0", "above_valence_band_eV": 1.55, "below_conduction_band_eV": 6.99}, {"charges": "0/-1", "above_valence_band_eV": 3.23, "below_conduction_band_eV": 5.31}], "formation_energy_with_fermi_level_at_valence_band_top_eV": {"+1": 0.54, "0": 2.09, "-1": 5.32}, "formation_energy_with_fermi_level_in_mid_gap_eV": 1.05, "growth_for_these_energies": {"favours_the_defect": "most", "chemical_potentials_from_elements_at_0_K_eV": {"F": -1.09}, "in_equilibrium_with": ["F₂ gas at 1000 K and 1 bar"]}, "opposite_growth": {"chemical_potentials_from_elements_at_0_K_eV": {"F": -4.05}, "in_equilibrium_with": ["elemental Ga", "solid BaF₂ from the Materials Project"], "adds_to_formation_energy_eV": 2.96}, "unpaired_electrons": {"+1": 0, "0": 1, "-1": 0}, "capture_of_a_carrier": {"charge_before": 0, "captures": "electron", "zero_phonon_line_eV": 5.31, "relaxation_energy_eV": 2.51, "mean_phonon_energy_meV": null, "huang_rhys_factor": null, "classical_barrier_to_nonradiative_capture_eV": null, "emission_peak_if_radiative_eV": 2.8, "emission_width_at_300_K_eV": 0.95}}, "ground_state": {"method": "r²SCAN", "program": "our DFT code", "energy_above_hull_meV_per_atom": 0, "magnetic_order": "none"}, "notes_on_the_results": {"notes": ["Aligned by the mean electrostatic potential, HSE06's valence-band top lies 1.07 eV below r²SCAN's, and its conduction-band bottom 0.39 eV above r²SCAN's, whose gap is 7.08 eV with the supercell's settings. Unless it is said below, a deep level stays put while those edges move, so its depth changes by that edge's shift.", "The formation energies and levels are from single points in our DFT code with r²SCAN, at the same k-point, on the structures that VASP relaxed: the perfect cell's and the defect's at charges of +1, 0 and −1. The elements' energies are our DFT code's too, as the chemical potentials are. The structures, the spins, the orbitals that decide which states count and the relaxation that follows a capture are VASP's. So are r²SCAN's own gap and band edges above, and the energy by which the perfect crystal traps a carrier, which therefore compares only roughly with the energies here.", "At a charge of −1, it has 1 Ga at 1.88 Å, 1 F at 2.23 Å and 1 Ba at 2.61 Å, and 2 F atoms have moved 0.6 to 0.7 Å away from it. At a charge of 0, with one unpaired electron and 58% of the atoms' spin on one F, it has 2 F at 2.00 Å, and one F atom has moved 0.7 Å away from it. At a charge of +1, it has 2 F at 1.69 to 1.74 Å.", "From its element at 0 K, whatever else that would form, it costs 1.09 eV less.", "At a charge of 0 the defect can capture an electron from the conduction-band bottom, which frees 5.31 eV. The atoms then rearrange, by 27.3 amu^½ Å in mass-weighted distance, and give 2.51 eV to phonons, so the emission peaks at 2.80 eV. Of that relaxation, 0.51 eV is the correction for the cell's size, mostly for the ions' polarisation beyond it. The motion and its forces are only those within the cell. An atom moves by 1.5 Å or more, so that distance is too long if a like site lies nearer. By the forces that set off that motion, the phonons' mean energy is 46 meV, and so the Huang–Rhys factor is 55. That makes the band 0.80 eV wide at half its height in the cold, and 0.95 eV at 300 K. The two states' parabolas cross 0.78 eV up, which is the classical barrier to capture without light. Any error in HSE06's gap passes into these energies. One pair of parabolas doesn't describe so long a move, so the phonons' energy, the Huang–Rhys factor and the barrier can't be trusted. The electron is taken from its band's edge, though by this method it first traps itself in this crystal, by 1.27 eV, which would lower the zero-phonon line by as much. In our tests in GaN, this method's emission peaks were 0.15 to 0.9 eV too low.", "F₂ is taken as no richer than at 1000 K and 1 bar, and all else is at 0 K. With the Fermi level less than 3.22 eV below the conduction-band bottom its energy is below zero, so it would form until it had pushed the Fermi level back.", "By this method, the last hole at a charge of +1 is bound hardly more deeply, if at all, than one that traps itself in the perfect crystal, which gains 1.90 eV with its self-interaction avoided. So it may belong or pass to the host, and that charge may not be stable. Each charge's spin was chosen at a k-point that splits degenerate levels, and in PBEsol unless another came close there, so a higher one may be the true one. Only its likeliest places were calculated, so a lower one may have been missed. Only the nearest neighbours are listed, so longer bonds may be left out. HSE06 often makes so wide a gap too narrow, by a few tenths of an eV or, in the widest, by over 2 eV, so levels may lie further from one edge or both than is given, and one just inside the true gap may be missed. The edges' error also passes into the formation energies of charged states, and of those with a shallow or localised carrier.", "The remaining notes are on the crystal's structure and ground state.", "Learned potentials relaxed some other structures of this formula and put them higher, and DFT didn't calculate them, so one may still be lower."]}, "run_times": {"this_property": ["Our DFT code, r²SCAN single point (28 atoms, 24 k-points): 24 s on 4 vCPUs (AMD EPYC).", "Our DFT code, HSE06 single point with band energies (28 atoms, 18 k-points, bands at 1 k-point): 2.1 min on 16 vCPUs (AMD EPYC).", "Our DFT code, r²SCAN single point with band energies (28 atoms, 64 k-points, bands at 4 k-points): 36 s on 4 vCPUs (AMD EPYC).", "Our DFT code, r²SCAN DFPT Γ-point phonons, permittivity and Born charges with their ground state (28 atoms, 24 k-points, further k-points of its own for the field's response): 1.9 min on 16 vCPUs (AMD EPYC).", "pydefect, finite-size charge corrections, 11 runs: 2 to 4 s each on 4 vCPUs, summing to 30 s.", "Our DFT code, r²SCAN single point, 4 runs (1 k-point): from 50 s (113 atoms, charged cell) to 98 s (113 atoms, spin-polarised) on 4 vCPUs (Intel Xeon), summing to 4.7 min.", "Its runs, timed or not, include those on the perfect crystal, and any on an element, but not those behind its hull of competing phases."]}}